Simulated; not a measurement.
{"formula": "Ti3CuO", "space_group": "Cmcm", "property": "optical response and colour of a metal", "method": {"name": "r²SCAN", "program": "dft", "known_error": "In our tests on 21 metals, its reflectance near 633 nm missed the measured one by 4 percentage points in the median, but by 19 to 28 in copper, TiN and AuAl₂, and in an earlier test by 38 in VN."}, "notes": ["The spectrum is that of independent particles, without local fields or spin–orbit coupling. The free electrons' damping isn't calculated, but taken as 0.1 eV. The transitions between bands are smeared by 0.1 eV, and their lifetimes, which would smooth peaks and dips, are left out.", "A reflectance is a flat surface's at normal incidence, and the colour is that of its mirror reflection in daylight. They and ε are means over polarisations. The film is free-standing and has that mean ε, and the sunlight is AM1.5G. The sphere is far smaller than the wavelength, and a value for a range is a mean over photon energy.", "r²SCAN puts the filled d bands of Cu too high, so any transitions from them begin too low, in a true metal by some tenths of an eV.", "The lowest plasmon is taken as the first energy at which ε₁ rises through zero with an ε₂ under 2, or under 5 if that zero is sharp. The strongest peak of energy loss can lie far higher. Over 8 eV ε₁ often grazes zero, so the plasmon can be many eV wide, and another zero could have counted. Its energy hasn't been tested against measurement.", "The remaining notes are on the crystal's structure and ground state.", "r²SCAN binds monovalent Cu in oxides too weakly against divalent Cu and the metal, by about 0.1 eV for each Cu atom in our test against measurement. So it makes Cu₂O unstable against CuO and Cu, though the real one is stable."], "values": {"unscreened_plasma_energy_of_free_electrons_eV": 2.86, "least_unscreened_plasma_energy_over_polarisations_eV": 1.76, "polarisation_of_plasmon_and_onset": "along a", "lowest_plasmon_eV": 15.25, "interband_onset_eV": null, "reflectance_percent": {"450 nm": 52, "550 nm": 53, "633 nm": 57, "650 nm": 57}, "permittivity_at_633_nm": {"ε1": -1.7, "ε2": 22}, "interband_ε2": {"0.5 eV": 46, "0.75 eV": 30, "1 eV": 31, "1.25 eV": 35, "1.5 eV": 32, "2 eV": 21, "3 eV": 13, "5 eV": 6.4}, "plasmonic_quality_−ε1/ε2_at_633_nm": 0.08, "colour_CIELAB": {"L*": 78, "a*": 2, "b*": 2, "C*": 3}, "sunlight_absorbed_by_an_opaque_piece_percent": 43, "daylight_through_a_10_nm_film_percent": 24, "width_of_hyperbolic_range_eV": 0.0, "absorption_of_a_small_sphere_in_water_um2_per_um3": {"400 to 700 nm": 15, "700 to 1350 nm": 4.1}, "mean_interband_ε2_from_800_to_2500_nm": 34}, "structure": {"cell": {"a": 3.067, "b": 10.353, "c": 8.171}, "sites": [["Ti", "4c", 0, 0.0478, 0.25], ["Ti", "8f", 0, 0.3702, 0.0493], ["Cu", "4c", 0, 0.7468, 0.25], ["O", "4a", 0, 0, 0]], "relaxed_in": "r²SCAN", "starting_structure": "a calculated one, made by putting other elements into a structure from the Materials Project or the Crystallography Open Database and relaxing it with the learned potential PET-OMat"}, "ground_state": {"method": "r²SCAN", "program": "dft", "energy_above_hull_meV_per_atom": 27, "magnetic_order": "none"}, "notes_on_the_results": {"notes": ["The free electrons' plasma energy is 2.86 eV (4.0 along a, 1.8 along b and 2.2 along c). The plasmon is given for light polarised along a, where the crystal conducts best. That polarisation's ε₁ first rises through zero at 0.88 eV, but with an ε₂ of 30 that is too damped to count as a plasmon. The lowest zero that is sharp, or has little loss, is the plasmon at 15.25 eV.", "For light polarised along a, the ε₂ of the transitions between bands is already over 1 at 0.3 eV, the lowest energy that is looked at, so no onset is given. A clear window, in which it stays under 1 just above the plasmon, is looked for only where the plasmon lies under 5 eV.", "At 633 nm, depending on the polarisation, it reflects 56% along a, 59% along b and 55% along c, a contrast of 4 points.", "The absorption of a small sphere of it in water has no strong, clear peak between 0.5 and 5 eV, but rises to 78 μm² per μm³ by 5 eV. The sphere's plasmon needs ε₁ near −3.5 and a small ε₂.", "From 3.22 eV to 3.85 eV, ε₁ is negative for one polarisation and positive for another, and that is the widest of several such stretches. But to count as hyperbolic it has to be larger in size than ε₂ in both, and no such range is 0.05 eV wide. Within that stretch it comes nearest at 3.48 eV, where ε is −1.7 + 12i along a, −1.1 + 11i along b and 1.6 + 11i along c."]}, "run_times": {"this_property": ["r²SCAN single point with independent-particle optics (10 atoms, 450 k-points, 72 empty bands): 24 min on 4 vCPUs (AMD EPYC)."]}}